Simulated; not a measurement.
{"property": "binding of a point defect to a dislocation", "host": "SiC", "host_structure": "4H", "dislocation": "basal 90° Shockley partial", "burgers_vector": "1/3⟨1-100⟩, 1.78 Å long", "line": "⟨11-20⟩", "glide_plane": "(0001)", "core": "Si core", "form": "glide set, with the double-period reconstruction", "defect": "Be in place of Si", "series": ["Substitutes for Si, and its vacancy, at the basal 90° Shockley partial (Si core; double period) in 4H-SiC, by defect", "Be in place of Si at the dislocations of 4H-SiC, by dislocation"], "definition": "The defect's energy in the perfect crystal less that at its best place found at the core, each over the same cell without it, so that a positive value means attraction. The defect is defined by the atoms added and removed, and may take any shape. The main value has the Fermi level at the middle of each method's own gap, and on each side the charge that HSE06 makes stable there, among those found. The cores' own bands keep their filling.", "cell": "A periodic cell of 896 atoms, 12.3 Å long along the line, has two straight dislocations of opposite sign, joined by a ribbon of single Shockley stacking fault. Each lies 19 Å from the nearest other, and the cell was strained to cancel its mean stress, except along the line. The two cores are chemically unlike. One dislocation takes the defect.", "method": "Plane-wave PAW DFT in our DFT code, at 0 K, with no vibrations or spin–orbit coupling. Every run has a cutoff of 330 eV (the middle of its fade, and below the program's default for many elements) and Gaussian smearing of 0.01 eV. r²SCAN relaxed the structures, at its own lattice. The values in HSE06 and a dielectric-dependent r²SCAN hybrid (15.1% exact exchange, which is 1/ε∞ in r²SCAN) are single points on those. Each supercell's energy follows our DFT code's search for lower electronic states, magnetic ones included. The reference is a perfect supercell of 896 atoms with the same length along the line. Forces are under 0.02 eV/Å, at the k-point (¼, ¼, ¼). Charged cells have Kumagai and Oba's correction, with r²SCAN's static permittivity (a mean of 10.0), and the two cells are aligned by the potential at the atoms farthest from the cores. A charge counts only where our own test finds its carriers bound to the defect, and not spread through the cell or along a core. A carrier that only a hybrid's own relaxation would trap is missed.", "search": "At the core the learned potential PET-MAD made 64 relaxations, from unlike sites and from random leaps. At each charge of the main search another learned potential relaxed 44 starts. DFT relaxed 29 structures: the lowest of those and some sites picked for their strain or bonding, and at other charges its own lowest and some with a bond opened. The perfect crystal was searched likewise, with 10 in DFT.", "known_errors": "This kind of calculation missed its small check against measurements. In Si, r²SCAN binds neutral O 44% and neutral B 90% more strongly than measured, and neutral Au 53% more weakly, though measurements average over sites. A weaker check of sites, mostly against images of nitride alloys, passed with 9 of 10: in eight cases in GaN, AlN and diamond (four from one experiment) r²SCAN puts the solute on the observed side of the core, as its size alone would, and in GaN it picks the dislocation that gathers more Al, but not the one that gathers more Mg. Binding energies in other hosts, and the charge levels, are unchecked. In 15 repeats, a cell with 1.8 times the atoms changed r²SCAN's binding by 0.025 eV (3%) on average, and by up to 0.08 eV (20%) for a charged dopant in GaAs. In 5, a longer line changed it by 0.016 eV (1%) on average. In 29 random cases, two searches from different seeds, one twice as wide and neither with exchanges of atoms, gave main values within 0.05 eV in 25. For a vacancy and an interstitial in SiC they differed by 0.6 and 0.7 eV (19 and 66%). In 6 cases the energy at some charge differed by over 0.1 eV, so the other charges and the levels are less sure. On 67 bindings in 14 semiconductors, r²SCAN in VASP differed by 0.024 eV (2%) on average, and at most by 0.18 eV (43%), for Cu in InP. That leaves out five in which VASP ended in another spin state, and those in which it gave no value. In 58 tests of r²SCAN, PBEsol and RPBE on small cells, these settings gave forces within 0.5% of those at 600 eV with the default cores.", "charge": {"at_the_core": 0, "in_the_perfect_crystal": -2}, "binding_energy_eV": {"r²SCAN": 1.86, "HSE06": 2.12, "dielectric-dependent r²SCAN hybrid": 2.01}, "agreement": "All find attraction. They span 0.26 eV, or 13% of their mean size.", "by_charge": {"+2": {"r²SCAN at the core": "3 C at 1.73–1.82 Å, 0.0 μB", "r²SCAN in the perfect crystal": "leaves holes in a band"}, "+1": {"r²SCAN at the core": "3 C at 1.74–1.82 Å, 1.0 μB", "r²SCAN in the perfect crystal": "not calculated"}, "0": {"r²SCAN at the core": "3 C at 1.75–1.83 Å, 0.0 μB", "r²SCAN in the perfect crystal": "4 C at 1.80–2.20 Å, 2.0 μB", "binding_eV": {"r²SCAN": 3.52, "HSE06": 3.88}}, "−1": {"r²SCAN at the core": "3 C at 1.78–1.84 Å, 1.0 μB", "r²SCAN in the perfect crystal": "4 C at 1.83–2.26 Å, 1.0 μB", "binding_eV": {"r²SCAN": 1.82, "HSE06": 1.89}}, "−2": {"r²SCAN at the core": "3 C at 1.83–1.86 Å, 0.0 μB", "r²SCAN in the perfect crystal": "4 C at 1.90–1.91 Å, 0.0 μB", "binding_eV": {"r²SCAN": 0.29, "HSE06": 0.31}}}, "charge_levels": {"about": "Transitions between the charges that count, in eV above the perfect crystal's valence edge, so with no shallow, hydrogen-like ones. HSE06 has only the charges that r²SCAN makes stable in or near its gap, at the core or in the crystal. The core's are given only within the window in which the clean core stays neutral, as judged by the clean array's bands and by opening a bond to trap two carriers.", "r²SCAN": {"crystal's_gap": 2.61, "in_the_perfect_crystal": {"0/−1": 0.14, "−1/−2": 0.81}, "window": [0.48, 2.4], "at_the_core": {"+1/0": 0.56, "0/−1": 1.84, "−1/−2": 2.34}, "binding_eV_with_the_Fermi_level_at_the_window's_ends": [3.26, 0.29]}, "HSE06": {"crystal's_gap": 3.14, "in_the_perfect_crystal": {"0/−1": 0.26, "−1/−2": 1.12}, "window": [0.6, 2.91], "at_the_core": {"+2/+1": 0.85, "+1/0": 0.85, "0/−1": 2.25, "−1/−2": 2.69}, "binding_eV_with_the_Fermi_level_at_the_window's_ends": [4.05, 0.31]}}, "by_place": {"about": "r²SCAN's binding at each unlike place that it relaxed, with the charge 0 there and in the perfect crystal. It leaves out 1 where the defect didn't hold that charge or the other dislocation changed, which may be lower. The crystal has hexagonal and cubic sites, and the reference is the lower, so a place of the other sort includes their difference.", "columns": ["x from the core's middle (Å)", "y", "the clean site's volume (% over the crystal's)", "nearest atoms", "binding (eV)"], "rows": [[0.0, 0.7, 11.0, "3 C at 1.75–1.83 Å, with 0 μB, for 2 in the crystal", 3.52], [0.1, 0.7, 11.1, "3 C at 1.75–1.82 Å, with 0 μB, for 2 in the crystal", 3.47], [-2.7, 0.7, 14.5, "3 C at 1.75–1.79 Å, with 0 μB, for 2 in the crystal", 3.27], [2.8, 0.7, 12.3, "3 C at 1.76–1.79 Å, with 0 μB, for 2 in the crystal", 3.15], [1.8, 3.1, -5.3, "4 C at 1.84–1.94 Å, with 0 μB, for 2 in the crystal", 1.48], [-0.2, -2.0, 6.8, "4 C at 1.86–2.19 Å, with 0 μB, for 2 in the crystal", 1.07]]}, "structures_in_r²SCAN": {"about": "Of the main states. Atoms are given in Å from the guest, with z along the line, and at the core y normal to (0001). The crystal's nearest neighbours are 1.89 Å apart. A Löwdin charge depends on its basis, and suits only a comparison of the two places.", "clean_core": {"period_ang": 6.16, "in_6.16_ang_of_line": {"rings_of_3_4_5_or_7_atoms": {"5": 4, "7": 8}, "atoms_without_their_four_usual_neighbours": {"Si bonded to 3 C and 1 Si": 4}}, "shortest_and_longest_bonds_ang": {"Si–C": [1.83, 2.04], "Si–Si": [2.33, 2.33]}, "least_and_greatest_bond_angle_deg": [94, 134]}, "at_the_core": {"ang_from_the_core's_middle": 0.7, "side": "the extra half-plane's (compressed)", "clean_site's_Voronoi_volume_percent_over_the_crystal's": 11.0, "clean_site's_neighbours": {"C": 3, "Si": 1}, "electron's_potential_energy_at_the_clean_site_over_the_far_atoms'_eV": 0.26, "nearest_atoms": "3 C at 1.75–1.83 Å", "ang_off_its_site": 0.43, "host_atoms_that_moved_over_0.3_bonds": 0, "Lowdin_charge_e": 1.49, "moment_added_to_the_cell_muB": 0.0, "atoms": ["Be 0.00 0.00 0.00", "C 0.08 1.75 -0.05", "C -0.53 -0.84 -1.49", "C 0.32 -0.78 1.62", "Si 2.33 -0.14 1.41", "Si -2.25 -0.21 -1.62", "Si -2.36 -0.11 1.48", "Si 0.40 -0.04 -2.83", "Si -0.73 2.35 1.49", "Si -0.77 2.37 -1.56", "Si 1.79 2.37 -0.08", "Si 2.49 -0.04 -1.79", "Si 0.10 -2.67 1.51", "Si -0.09 -2.65 -1.57", "C -3.06 -0.86 -0.05", "C 3.10 -0.80 -0.16", "C -2.48 1.71 1.49", "Si 0.35 -0.03 3.37"]}, "in_the_perfect_crystal": {"nearest_atoms": "4 C at 1.90–1.91 Å", "ang_off_its_site": 0.0, "host_atoms_that_moved_over_0.3_bonds": 0, "Lowdin_charge_e": 1.51, "moment_added_to_the_cell_muB": 0.0, "charge_correction_eV": 0.28, "atoms": ["Be 0.00 0.00 0.00", "C -0.89 -0.63 1.55", "C -0.89 -0.63 -1.55", "C 1.79 -0.63 0.00", "C 0.00 1.91 0.00", "Si -2.62 -0.01 1.53", "Si -2.62 -0.01 -1.53", "Si -0.87 2.49 1.50", "Si -0.87 2.49 -1.50", "Si 1.74 2.49 0.00", "Si 2.64 -0.01 -1.50", "Si 2.64 -0.01 1.50", "Si -0.02 -0.01 3.04", "Si -0.02 -0.01 -3.04", "Si 1.77 -2.47 0.00", "Si -0.88 -2.47 -1.53", "Si -0.88 -2.47 1.53"]}}, "run_times": ["r²SCAN relaxation of the host alone in the dipole's cell, with a search for lower electronic states, in our DFT code (896 atoms): 516 s on 32 vCPUs (AMD EPYC).", "a search of a defect's sites and shapes, with the learned potential PET-MAD, 2 runs (896 atoms): 188 to 306 s each on 16 vCPUs (AMD EPYC, Intel Xeon).", "r²SCAN relaxation of the defect in the dipole's cell, with a search for lower electronic states, in our DFT code, 29 runs (896 atoms): 32 to 133 s each on one H100.", "relaxations with a learned potential, and not DFT, 9 runs (896 atoms): 5 to 16 s each on one shared H100.", "HSE06 single point of the defect in the dipole's cell, with a search for lower electronic states, in our DFT code, 5 runs (896 atoms): 61 to 62 s each on one H100.", "HSE06 single point of the host alone in the dipole's cell, with a search for lower electronic states, in our DFT code (896 atoms): 58 s on one H200.", "r²SCAN relaxation of carriers that the clean core traps, in the dipole's cell, with a search for lower electronic states, in our DFT code, 2 runs (896 atoms): 600 to 648 s each on 32 vCPUs (AMD EPYC).", "HSE06 single point of carriers that the clean core traps, in the dipole's cell, with a search for lower electronic states, in our DFT code (896 atoms): 62 s on one H200.", "dielectric-dependent r²SCAN hybrid single point of the defect in the dipole's cell, with a search for lower electronic states, in our DFT code (896 atoms): 86 s on one H100.", "dielectric-dependent r²SCAN hybrid single point of the host alone in the dipole's cell, with a search for lower electronic states, in our DFT code (896 atoms): 86 s on one H100.", "r²SCAN relaxation of the host alone in the perfect supercell, with a search for lower electronic states, in our DFT code (896 atoms): 455 s on 32 vCPUs (AMD EPYC).", "r²SCAN relaxation of the defect in the perfect supercell, with a search for lower electronic states, in our DFT code, 10 runs (896 atoms): 32 to 186 s each on one H100.", "HSE06 single point of the defect in the perfect supercell, with a search for lower electronic states, in our DFT code, 3 runs (896 atoms): 63 to 132 s each on one H100.", "HSE06 single point of the host alone in the perfect supercell, with a search for lower electronic states, in our DFT code (896 atoms): 61 s on one H200.", "dielectric-dependent r²SCAN hybrid single point of the defect in the perfect supercell, with a search for lower electronic states, in our DFT code (896 atoms): 85 s on one H100.", "dielectric-dependent r²SCAN hybrid single point of the host alone in the perfect supercell, with a search for lower electronic states, in our DFT code (896 atoms): 88 s on one H100."]}